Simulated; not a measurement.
{"formula": "BiO2", "space_group": "Pmc2_1", "property": "refractive index and optical absorption", "method": {"name": "r²SCAN by independent particles, moved to HSE06's gap, without excitons, local fields, phonons or spin–orbit coupling", "program": "dft", "known_error": "In our tests on 54 crystals with direct gaps over 1.2 eV, it missed the refractive index measured below the gap by 3% on average, while Abbe numbers were about a quarter too high, and absorption near the edge was often only half the measured."}, "notes": ["If p, d or f levels of Bi form a band edge, spin–orbit coupling mixes them, which can brighten a weak or forbidden transition, though not one that parity forbids, and can shrink the spread between polarisations.", "The onsets share the error of HSE06's gap. In our tests on 150 semiconductors to which it gave 1 to 4 eV, HSE06 missed the measured gap by 0.3 eV on average, and was up to about 1 eV too narrow in ionic ones.", "Coordinates of k are in the reciprocal axes of the conventional cell."], "caution": "Some of these results are doubtful; see the notes after them.", "structure": {"cell": {"a": 3.413, "b": 11.507, "c": 10.723}, "sites": [["Bi", "2a", 0, 0.1807, 0], ["Bi", "2a", 0, 0.3056, 0.4818], ["Bi", "2b", 0.5, 0.0928, 0.6482], ["Bi", "2b", 0.5, 0.399, 0.1583], ["O", "2a", 0, -0.0089, 0.5463], ["O", "2a", 0, 0.2234, 0.6569], ["O", "2a", 0, 0.3621, 1.0216], ["O", "2a", 0, 0.352, 0.2985], ["O", "2b", 0.5, 0.1675, 0.8791], ["O", "2b", 0.5, 0.2077, 0.1286], ["O", "2b", 0.5, 0.1847, 0.4634], ["O", "2b", 0.5, 0.4125, 0.5272]], "relaxed_in": "r²SCAN", "starting_structure": "a calculated one from the Materials Project"}, "values": {"refractive_index_at_long_wavelengths": 2.31, "electronic_permittivity": 5.32, "refractive_index_at_589_nm": 2.84, "refractive_index_at_589_nm_by_polarisation": {"along a": 2.63, "along b": 2.84, "along c": 3.04}, "birefringence_at_long_wavelengths": 0.096, "birefringence_at_589_nm": 0.409, "abbe_number": null, "onset_of_direct_absorption_at_1_per_μm_eV": 2.08, "onset_above_band_gap_eV": 0.3, "onset_of_direct_absorption_at_10_per_μm_eV": 2.27, "direct_absorption_at_589_nm_per_μm": 2.0, "efficiency_of_an_ideal_solar_cell_0.5_μm_thick_by_direct_absorption_percent": 17.3}, "ground_state": {"method": "r²SCAN", "program": "dft", "energy_above_hull_meV_per_atom": 136, "magnetic_order": "none"}, "notes_on_the_results": {"notes": ["Every transition is moved up by 0.70 eV, which makes the least direct gap 2.06 eV, as in HSE06. The band gap in HSE06 is 1.77 eV, and without phonons nothing is absorbed between the two.", "The transition across r²SCAN's least direct gap, at the zone-boundary point k = (0, 0.5, 0), is weak: its Kane energy 2|p|²/m is 0.47 eV, as a mean over polarisations (0.00 along a, 0.00 along b and 1.4 along c). No transition at that point up to 3.0 eV higher has a mean Kane energy of 1 eV.", "Some polarisation reaches 1 per μm at 2.06 eV, and at 2.33 eV all of them do, a spread of 0.26 eV. By axis, it is first reached at 2.33 eV along a, 2.13 eV along b and 2.06 eV along c.", "Up to 9 eV, the mean ε₂, smoothed, has peaks of 4.6 at 3.0 eV and 7.1 at 7.5 eV.", "Light of 589 nm lies above the direct gap, so the index there is the real part of a complex one, which we haven't tested and which can change fast with the wavelength. The mean index doesn't rise from 656 nm to 486, where it is 2.59 and 2.56, so it has no Abbe number.", "Sunlight (AM1.5G) offers 20.4 mA/cm² above the band gap of 1.77 eV, of which a film 500 nm thick on a mirror, with no reflection at its front, absorbs 12.9. With only the radiative loss of a perfect absorber with that gap, a film's efficiency would be 17.3%.", "Spin–orbit coupling, which is left out, narrows the least direct gap by 0.11 eV, and may move the onsets by as much.", "The remaining notes are on the crystal's structure and ground state.", "The crystal's relaxation moved far from the starting structure.", "The crystal lies 136 meV per atom above another structure of this formula, a measured one (COD 9009765) in space group C2/c.", "At its size, the gap in r²SCAN is typically 20 to 40% too narrow, by our tests, and can be under half the real one."]}, "run_times": {"this_property": ["HSE06 single point (24 atoms, 48 k-points): 1.7 min on 32 vCPUs (Intel Xeon).", "r²SCAN single point with independent-particle optics, 2 runs (24 atoms, 40 k-points): 38 s (1 k-point for the optics, 33 empty bands) and 8.2 min (84 empty bands) on 4 vCPUs (AMD EPYC).", "Together these used 90 vCPU-minutes."]}}